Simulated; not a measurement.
{"formula": "Sr2Ca2BiSbO", "space_group": "I4mm", "property": "piezoelectric response", "method": {"name": "r²SCAN+rVV10, from the Berry phases and stresses of strained cells, the Born charges and the vibrations at Γ, at 0 K, with the response to a field in r²SCAN", "program": "dft", "known_error": "In our tests of r²SCAN on three crystals like wurtzite, d₃₃ was 2 to 20% from the measured one, and a soft crystal's coefficients, or those whose electrons' and atoms' parts largely cancel, can be much further off."}, "notes": ["The coefficients are the independent ones of one domain, in Voigt's notation, with x along a and y in the plane of a and b. e is for a held strain, and d for a free crystal. Both change sign in the inverted crystal.", "The values leave out spin–orbit coupling.", "The remaining notes are on the crystal's structure and ground state.", "Without spin–orbit coupling, the gap in r²SCAN+rVV10 of a compound of Pb, Bi or Po can be far wider than the real one, as it is in PbTe and Bi₂Te₃.", "With spin–orbit coupling a gap in r²SCAN+rVV10 is usually too narrow, so it needn't be nearer the real one than the gap without."], "values": {"largest_longitudinal_e_C_per_m2": 0.37, "largest_longitudinal_d_pC_per_N": 4.8, "largest_shear_d_pC_per_N": 4.6, "size_of_hydrostatic_d_pC_per_N": 2.5, "largest_longitudinal_g_mV_m_per_N": 27.3, "largest_thickness_coupling_k2_percent": 0.9, "largest_shear_thickness_coupling_k2_percent": 0.5, "largest_clamped_film_e31f_C_per_m2": 0.14, "largest_harvesting_figure_GPa": 0.11, "e_C_per_m2": {"e15": 0.0, "e31": -0.04, "e33": 0.37}, "d_pC_per_N": {"d15": 0.1, "d31": -1.2, "d33": 4.8}, "elastic_constants_GPa": {"C11": 98.9, "C12": 31.5, "C13": 23.4, "C33": 88.2, "C44": 28.2, "C66": 52.0}}, "structure": {"cell": {"a": 4.792, "c": 16.982}, "sites": [["Sr", "2a", 0, 0, 0], ["Sr", "2a", 0, 0, 0.3298], ["Ca", "4b", 0, 0.5, 0.1621], ["Bi", "2a", 0, 0, 0.798], ["Sb", "2a", 0, 0, 0.5299], ["O", "2a", 0, 0, 0.1606]], "relaxed_in": "r²SCAN+rVV10", "starting_structure": "a calculated one from the Open Quantum Materials Database"}, "ground_state": {"method": "r²SCAN+rVV10", "program": "dft", "energy_above_hull_meV_per_atom": 1, "magnetic_order": "none"}, "notes_on_the_results": {"notes": ["The longitudinal e is largest in size along c, at +0.37 C/m². Of that, −0.02 comes from the electrons with the atoms held, and +0.39 from the atoms' shifts, to which the vibration at 87 cm⁻¹ (60% Sr and 34% Bi, by kinetic energy) gives +0.44.", "A plate's most nearly longitudinal thickness vibration has a coupling k² of up to 0.9%, with the plate's normal along c. Along it, the static permittivity with the cell held is 19.8, and the stiffness against stretching is 88 GPa. A shear thickness vibration's k² is up to 0.5%, with the normal along (x, y, z) = (0.43, 0.43, 0.79). Its motion is along (x, y, z) = (−0.52, −0.52, 0.67), with an e of 0.17 C/m² in size and a stiffness at zero field of 38.6 GPa. The static permittivity along that normal is 18.6.", "In a film that its substrate holds in the plane, the transverse coefficient e₃₁,f, which is the charge on its faces for a stretch in the plane, is up to 0.14 C/m² in size, with the film's normal along c. With that normal, e₃₁,f is −0.14 C/m² for any stretch in the plane. Of the −0.14, +0.01 comes from the electrons with the atoms held, and −0.15 from the atoms' shifts, to which the vibration at 87 cm⁻¹ (60% Sr and 34% Bi, by kinetic energy) gives −0.17. The harvesting figure e₃₁,f²/ε is up to 0.11 GPa, with the normal along c, where the film's relative permittivity is 20.0.", "In size, the largest longitudinal d is 4.8 pC/N, along c. The largest voltage coefficient g of a plate with electrodes on its faces, which is d over the free crystal's permittivity, both along its normal, is 27.3 mV m/N, along c. The largest shear coefficient of any cut is 4.6 pC/N in size, with the field along any direction 35° from c, and the shear in a plane that contains the field. The hydrostatic coefficient, which is the polarisation that an equal pressure on all sides gives, is 2.5 pC/N in size. For a field along the polar axis, in whichever sense gives the larger result, the least of the three principal strain coefficients is −1.2 pC/N."]}, "run_times": {"this_property": ["r²SCAN+rVV10 finite-difference Γ-point phonons with their ground state (7 atoms, 147 k-points): 41 s on 16 vCPUs (AMD EPYC).", "r²SCAN DFPT permittivity and Born charges with their ground state (7 atoms, 147 k-points, 1,176-point k-mesh for the density and further k-points of its own for the field's response): 71 s on 16 vCPUs (AMD EPYC).", "r²SCAN+rVV10 single point with Berry-phase polarisation, 3 runs (7 atoms, 7×7×7 k-mesh): 16 to 40 s each on 4 vCPUs, summing to 75 s.", "r²SCAN+rVV10 single point with Berry-phase polarisation, 2 runs (7 atoms, 7×7×7 k-mesh): 12 to 17 s each on 16 vCPUs (Intel Xeon).", "Together these used 43 vCPU-minutes."]}}